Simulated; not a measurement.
{"formula": "Ca2Pd3AgSn4", "space_group": "P-4m2", "property": "optical response and colour of a metal", "method": {"name": "r²SCAN", "program": "dft", "known_error": "In our tests on 21 metals, its reflectance near 633 nm missed the measured one by 4 percentage points in the median, but by 19 to 28 in copper, TiN and AuAl₂, and in an earlier test by 38 in VN."}, "notes": ["The spectrum is that of independent particles, without local fields or spin–orbit coupling. The free electrons' damping isn't calculated, but taken as 0.1 eV. The transitions between bands are smeared by 0.1 eV, and their lifetimes, which would smooth peaks and dips, are left out.", "A reflectance is a flat surface's at normal incidence, and the colour is that of its mirror reflection in daylight. They and ε are means over polarisations. The film is free-standing and has that mean ε, and the sunlight is AM1.5G. The sphere is far smaller than the wavelength, and a value for a range is a mean over photon energy. The dip is the lowest clear local minimum from 390 to 750 nm, and its place is only rough.", "The lowest plasmon is taken as the first energy at which ε₁ rises through zero with an ε₂ under 2, or under 5 if that zero is sharp. The strongest peak of energy loss can lie far higher. Over 8 eV ε₁ often grazes zero, so the plasmon can be many eV wide, and another zero could have counted. Its energy hasn't been tested against measurement."], "structure": {"cell": {"a": 4.54, "c": 11.022}, "sites": [["Ca", "2g", 0, 0.5, 0.2457], ["Pd", "1a", 0, 0, 0], ["Pd", "2g", 0, 0.5, 0.6301], ["Ag", "1b", 0.5, 0.5, 0], ["Sn", "1c", 0.5, 0.5, 0.5], ["Sn", "1d", 0, 0, 0.5], ["Sn", "2g", 0, 0.5, 0.8662]], "relaxed_in": "r²SCAN", "starting_structure": "a calculated one from the Alexandria database"}, "values": {"unscreened_plasma_energy_of_free_electrons_eV": 5.26, "least_unscreened_plasma_energy_over_polarisations_eV": 4.14, "polarisation_of_plasmon_and_onset": "across c", "lowest_plasmon_eV": 11.91, "interband_onset_eV": null, "reflectance_percent": {"450 nm": 43, "550 nm": 64, "633 nm": 73, "650 nm": 74}, "permittivity_at_633_nm": {"ε1": -12, "ε2": 8.9}, "dip_in_reflectance": {"wavelength_nm": 410, "reflectance_percent": 27}, "interband_ε2": {"0.5 eV": 73, "0.75 eV": 33, "1 eV": 24, "1.25 eV": 22, "1.5 eV": 20, "2 eV": 7.9, "3 eV": 4.5, "5 eV": 6.5}, "plasmonic_quality_−ε1/ε2_at_633_nm": 1.3, "colour_CIELAB": {"L*": 84, "a*": -2, "b*": 21, "C*": 21}, "sunlight_absorbed_by_an_opaque_piece_percent": 32, "daylight_through_a_10_nm_film_percent": 46, "width_of_hyperbolic_range_eV": 0.0, "absorption_of_a_small_sphere_in_water_um2_per_um3": {"400 to 700 nm": 36, "700 to 1350 nm": 4.4}, "mean_interband_ε2_from_800_to_2500_nm": 30}, "ground_state": {"method": "r²SCAN", "program": "dft", "energy_above_hull_meV_per_atom": 44, "magnetic_order": "none"}, "notes_on_the_results": {"notes": ["The free electrons' plasma energy is 5.26 eV (5.7 across c and 4.1 along c). The plasmon is given for light polarised across c, where the crystal conducts best. That polarisation's ε₁ first rises through zero at 3.01 eV, but with an ε₂ of 5.2 that is too damped to count as a plasmon. The lowest zero that is sharp, or has little loss, is the plasmon at 11.91 eV. By axis, the lowest plasmons are: none under 8 eV (a zero at 3.01 eV is too damped) across c and 2.89 eV along c.", "Up to 8 eV, the mean ε₂ of the transitions between bands has a local peak of 8.2 at 3.9 eV. For light polarised across c, the ε₂ of the transitions between bands is already over 1 at 0.3 eV, the lowest energy that is looked at, so no onset is given. A clear window, in which it stays under 1 just above the plasmon, is looked for only where the plasmon lies under 5 eV.", "Between 0.5 and 5 eV, a small sphere of it in water absorbs with its most prominent peak at 2.69 eV, where its cross-section for each volume is 65 μm² per μm³ and ε is −3.2 + 3.2i for the polarisation that absorbs most. The sphere's plasmon needs ε₁ near −3.5 and a small ε₂.", "From 3.78 eV to 4.66 eV, ε₁ is negative for one polarisation and positive for another, and that is the widest of several such stretches. But to count as hyperbolic it has to be larger in size than ε₂ in both, and no such range is 0.05 eV wide. Within that stretch it comes nearest at 3.95 eV, where ε is 0.69 + 7.8i across c and −0.80 + 9.0i along c."]}, "run_times": {"this_property": ["r²SCAN single point with independent-particle optics (10 atoms, 256 k-points, 128-point k-mesh for the optics, 167 bands, k·p interpolation between the k-points): 1.9 min on 4 vCPUs (AMD EPYC)."]}}